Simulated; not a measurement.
{"formula": "YSc3", "space_group": "P6_3/mmc", "property": "plasma frequency and Fermi velocity", "method": {"name": "r²SCAN", "program": "The DFT code and BoltzTraP2 26.3.1", "known_error": "In our tests on 28 metals, its plasma frequencies missed the measured ones by 13% in the median and were mostly too high, most of all in the magnets Fe and FeSn, at 1.7 and 2.6 times the measured."}, "notes": ["BoltzTraP2 interpolated the bands from 520 irreducible k-points. The sums over the Fermi surface are at 300 K, without spin–orbit coupling. The plasma frequency is Drude's, unscreened. All electrons are taken to have one mean free path λ, which isn't calculated. Correlations that make electrons heavier are left out.", "These are the figures of the magnetic order that is given, and can change much with that order.", "The remaining notes are on the crystal's structure and ground state.", "r²SCAN can give a metal moments that are too large, or that the real one lacks, and can choose the wrong order."], "values": {"plasma_frequency_eV": 2.62, "rms_fermi_velocity_1e5_m_per_s": 2.93, "resistivity_times_mean_free_path_1e-16_ohm_m2": 22.1, "lowest_plasma_frequency_eV": 2.1, "highest_plasma_frequency_eV": 3.43, "resistivity_times_mean_free_path_along_best_axis_1e-16_ohm_m2": 13.3, "resistivity_times_mean_free_path_along_worst_axis_1e-16_ohm_m2": 33.0, "spin_polarisation_of_current_percent": 2}, "structure": {"cell": {"a": 6.766, "c": 5.459}, "sites": [["Y", "2c", "1/3", "2/3", 0.25], ["Sc", "6h", 0.8378, 0.6756, 0.25]], "relaxed_in": "r²SCAN", "starting_structure": "a calculated one from the Alexandria database"}, "ground_state": {"method": "r²SCAN", "program": "dft", "energy_above_hull_meV_per_atom": 23, "magnetic_order": "ferromagnetic"}, "notes_on_the_results": {"notes": ["The plasma frequency is 2.10 eV in the ab plane and 3.43 along c, with a root mean square of 2.62.", "The resistivity times λ is 33.0 × 10⁻¹⁶ Ω m² in the ab plane and 13.3 along c, with a harmonic mean of 22.1.", "The mean plasma frequency is 1.87 eV for the majority spin and 1.83 eV for the minority spin, which add in squares. In these sums the two spins have 0.38 and 0.44 states per eV and atom, with root-mean-square velocities of 3.08 and 2.80 × 10⁵ m/s. With one relaxation time, the current's spin polarisation is 2%, in favour of the majority spin."]}, "run_times": {"this_property": ["r²SCAN single point with band energies, 7 runs (8 atoms, 640 k-points, spin-polarised): from 16 s (bands at 98 k-points) to 35 s (bands at 320 k-points) on 16 vCPUs (AMD EPYC), summing to 2.8 min.", "BoltzTraP2, band interpolation and Boltzmann transport, 4 runs (8 atoms, 19 bands): from 4 s (216 irreducible k-points) to 6 s (520 irreducible k-points) on 4 vCPUs (AMD EPYC), summing to 20 s.", "Together these used 47 vCPU-minutes."]}}